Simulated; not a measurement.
{"formula": "Zn2CoF6", "space_group": "C2/c", "property": "electric field gradients and quadrupole couplings", "method": {"name": "r²SCAN+U (U = 2.3 eV on Co)", "program": "dft", "known_error": "In our tests on 74 crystals, none a known magnet or with a U, 83 quadrupole couplings lay typically 10% from the measured ones, but small ones can be far off, and in four salts with nearly degenerate d orbitals Fe's Mössbauer splittings were mostly 1.6 to 3 times too large."}, "notes": ["The gradients are for atoms at rest. Vzz is the tensor's principal value of largest size. A coupling is the size of eQVzz/h, for the isotope's tabulated quadrupole moment Q (Stone, IAEA, INDC(NDS)-0833, 2021). A site's number counts its element's sites in the structure's order.", "The gradients are those of the magnetic state, whose order, uneven filling of the orbitals or slight distortion can give a site a gradient or an asymmetry that the structure's symmetry forbids. Where it makes a site's atoms differ, the largest is given. An NQR line leaves out the hyperfine field of that order, which would split it.", "The remaining notes are on the crystal's structure and ground state.", "In our tests on five chlorides and bromides, the gap in r²SCAN with a U was up to 1.5 eV too narrow. We have tested no fluoride, whose gap may be several eV too narrow.", "r²SCAN+U can choose the wrong magnetic order, or give one to a crystal that really has none."], "caution": "Some of these results are doubtful; see the notes after them.", "structure": {"cell": {"a": 8.639, "b": 9.954, "c": 5.022, "beta": 106.59}, "sites": [["Zn", "8f", 0.1704, 0.0968, -0.0009], ["Co", "4e", 0, 0.4004, 0.25], ["F", "8f", 0.0989, 0.0884, 0.5885], ["F", "8f", 0.1378, 0.2813, 0.1016], ["F", "8f", 0.1478, 0.4521, 0.6359]], "relaxed_in": "r²SCAN+U (U = 2.3 eV on Co)", "starting_structure": "a calculated one from the Alexandria database"}, "values": {"sites": {"Zn": {"Vzz_1e21_V_per_m2": 3.98, "asymmetry": 0.5, "isotope": "67Zn", "quadrupole_coupling_size_MHz": 11.7, "highest_NQR_line_MHz": 3.37}, "Co": {"Vzz_1e21_V_per_m2": -8.56, "asymmetry": 0.54, "Vzz_axis": "at 37° to its shortest bond (to F)", "isotope": "59Co", "quadrupole_coupling_size_MHz": 87.0, "highest_NQR_line_MHz": 18.1}, "F1": {"Vzz_1e21_V_per_m2": -6.12, "asymmetry": 0.4}, "F2": {"Vzz_1e21_V_per_m2": 8.38, "asymmetry": 0.88}, "F3": {"Vzz_1e21_V_per_m2": 5.5, "asymmetry": 0.76}}}, "ground_state": {"method": "r²SCAN+U", "program": "dft", "energy_above_hull_meV_per_atom": 84, "magnetic_order": "antiferromagnetic", "kind_of_order_is_decided_in_this_method": false}, "notes_on_the_results": {"notes": ["By Löwdin's projections, Co's d orbitals hold 7.18 electrons, and dxy + dx²−y² − (dxz + dyz)/2 − dz² is −0.24, with z along the axis of Vzz. These counts move charge from anions to cations, so they compare only between sites with like neighbours, and to about 0.03 electron. A positive imbalance makes Vzz more positive, but uneven p orbitals, which aren't counted, often outweigh it.", "Where the asymmetry is near 1, Vzz's sign and axis say little.", "The remaining notes are on the crystal's structure and ground state.", "The magnetic order is undecided, since the lowest states are too close to rank with confidence.", "The gap depends on the order: in r²SCAN+U and on the same k-points, another state, with a net moment of 3.0 μB per formula unit, has a gap that is 0.08 eV narrower.", "The electrons with a U may settle in several states, and this is the lowest that a search found in this cell."]}, "run_times": {"this_property": ["r²SCAN+U single point with electric field gradients (36 atoms, 96 k-points, spin-polarised): 76 s on 16 vCPUs (AMD EPYC).", "r²SCAN+U single point (36 atoms, 96 k-points, spin-polarised): 1.7 min on 16 vCPUs (AMD EPYC).", "Together these used 47 vCPU-minutes."]}}